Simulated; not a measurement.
{"formula": "Ba3Zn4Si4", "space_group": "Immm", "property": "Bader charges", "method": {"name": "r²SCAN, with Bader's analysis of the density", "program": "our DFT code", "known_error": "In our tests on over 100 crystals, our DFT code's and VASP's mean charges of an element differed by 0.01 e in the median, and by about 0.3 e at most, in perchlorates, where our DFT code's match a calculation with all the electrons."}, "notes": ["Sites are numbered by element in the order of the structure's list, and are given only where an element's atoms differ by 0.05 e or more.", "A Bader charge is not an oxidation state: in a salt it's usually smaller, and in an alloy it also counts how the atoms share the space.", "Our own script averages the atoms' charges, and gives any maximum of the density on a bond between two like atoms of a non-metal or metalloid to those atoms.", "Electrons between the atoms, as in an electride, count as an atom's unless the density has a maximum there."], "values": {"mean_charges_e": {"Ba": 1.22, "Zn": -0.05, "Si": -0.87}, "charges_of_unlike_sites_e": {"Zn1": 0.06, "Zn2": -0.16}, "mean_basin_volumes_Å3": {"Ba": 26.8, "Zn": 19.0, "Si": 26.5}}, "structure": {"cell": {"a": 4.372, "b": 4.797, "c": 25.016}, "sites": [["Ba", "2a", 0, 0, 0], ["Ba", "4j", 0.5, 0, 0.152], ["Zn", "4i", 0, 0, 0.2527], ["Zn", "4j", 0.5, 0, 0.4035], ["Si", "4i", 0, 0, 0.4509], ["Si", "4j", 0.5, 0, 0.3033]], "relaxed_in": "r²SCAN", "starting_structure": "a calculated one from the Open Quantum Materials Database"}, "ground_state": {"method": "r²SCAN", "program": "our DFT code", "energy_above_hull_meV_per_atom": 28, "magnetic_order": "none"}, "run_times": {"this_property": ["Our DFT code, r²SCAN single point with Bader charges (11 atoms, 432 k-points): 16 s on 16 vCPUs (AMD EPYC)."]}}